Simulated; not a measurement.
{"formula": "WO(PO4)", "space_group": "C2/c", "property": "magnetic ordering temperature, exchange couplings and magnons", "method": {"name": "r²SCAN+U (U = 3 eV on W) fit to collinear orders' energies, with a classical Monte Carlo", "program": "The DFT code and UppASD 6.0.2", "known_error": "On oxides and fluorides with a U it was mostly too low, and came within a quarter of the measured ordering temperature for 7 of 9 in our first test but only 1 of 11 in a second, where it gave 0.1 to 2 times the measured one, and it was far too high for a ferromagnetic iodide."}, "notes": ["The couplings are from the energies of collinear orders, with the relaxed crystal held. 20 runs were made, in cells of up to 28 atoms. The k-meshes have 30 to 63 points.", "The magnons are from linear spin-wave theory without anisotropy.", "The Curie–Weiss temperature is much rougher than an ordering temperature, and can have the wrong sign where couplings compete.", "A coupling's neighbours are the number of such pairs that an atom of its first site has, on average.", "With the same couplings, quantum spins S would have mean-field and Curie–Weiss temperatures (S + 1)/S times as large as these classical ones.", "With a U the couplings and magnons may still be too strong. Classical spins order too low, which can hide that in the temperature.", "The values leave out spin–orbit coupling.", "The remaining notes are on the crystal's structure and ground state.", "The gap in r²SCAN+U may be too narrow, but a U on Mo or W can also open a gap in a crystal that is really a metal.", "The magnetic orders were compared without spin–orbit coupling, which is strong on W, and can change which is lowest.", "r²SCAN+U can choose the wrong magnetic order, or give one to a crystal that really has none.", "A U can give moments to a compound with one d electron that really has none, as it does the metal SrVO₃, and VO₂, whose ions really pair."], "caution": "Some of these results are doubtful; see the notes after them.", "structure": {"cell": {"a": 7.436, "b": 7.293, "c": 7.34, "beta": 120.05}, "sites": [["W", "4a", 0, 0, 0], ["P", "4e", 0, 0.3836, 0.25], ["O", "4e", 0, 0.9372, 0.25], ["O", "8f", -0.0076, 0.2613, 0.0761], ["O", "8f", 0.1897, 0.5095, 0.3415]], "relaxed_in": "r²SCAN+U (U = 3 eV on W)", "starting_structure": "a calculated one from the Alexandria database"}, "values": {"neel_temperature_K": 36, "mean_field_temperature_K": 51, "curie_weiss_temperature_K": -9.8, "model_keeps_the_order": true, "magnon_bandwidth_meV": 37, "fastest_magnon_speed_km_per_s": 9.4, "slowest_magnon_speed_km_per_s": 6.6, "mean_spins_with_what_they_induce_μB": {"W": 1.0}, "chief_couplings": [{"pair": "W–W", "distance_Å": 3.67, "neighbours": 2, "spins": "parallel", "J_meV": 2.67}, {"pair": "W–W", "distance_Å": 5.19, "neighbours": 4, "spins": "opposed", "J_meV": -0.72}, {"pair": "W–W", "distance_Å": 5.21, "neighbours": 2, "spins": "opposed", "J_meV": -2.5}, {"pair": "W–W", "distance_Å": 5.21, "neighbours": 2, "spins": "opposed", "J_meV": 0.04}, {"pair": "W–W", "distance_Å": 6.44, "neighbours": 2, "spins": "parallel", "J_meV": -0.22}, {"pair": "W–W", "distance_Å": 7.34, "neighbours": 2, "spins": "parallel", "J_meV": 0.19}]}, "ground_state": {"method": "r²SCAN+U", "program": "dft", "energy_above_hull_meV_per_atom": 15, "magnetic_order": "antiferromagnetic"}, "notes_on_the_results": {"notes": ["They are fitted to E = −Σ J e·e over pairs of unit vectors, so a positive J favours parallel spins. There are 10 couplings, out to 7.4 Å, which take in those of longer bonds. Of the couplings, 4 are too small to tell from none, and taken as none. The fit has no separate term for one bond within that reach, at 7.37 Å, so its coupling is either missing or taken in by others. The fit misses the energies by 0.02 meV per spin, where those energies span 9.8 meV per spin.", "All of one atom's couplings add up to: W +13.1 meV. In such a sum each counts as positive where it favours this order. In the model, parallel spins lie 7.8 meV per spin above this order, with the structure held.", "In the model this order is stable against every small turn, so no spiral, canting or other order lies lower.", "The remaining notes are on the crystal's structure and ground state.", "The crystal lies 15 meV per atom above another structure of this formula, one from the Materials Project in space group P2_12_12_1."]}, "run_times": {"this_property": ["r²SCAN+U single point, 18 runs (28 atoms, spin-polarised): from 8 s (30 k-points) to 16 s (36 k-points) on 16 vCPUs (AMD EPYC), summing to 3.6 min.", "r²SCAN+U single point, 2 runs (14 atoms, 63 k-points, spin-polarised): 15 to 19 s each on 4 vCPUs (AMD EPYC).", "UppASD, classical Heisenberg Monte Carlo temperature scan with the model's ground state and spin waves (4 spins and 28 couplings per cell, supercells of some thousands of spins): 37 s on 16 vCPUs (AMD EPYC).", "Together these used 70 vCPU-minutes."]}}